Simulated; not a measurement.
{"formula": "Pb2UO5", "space_group": "C2/c", "property": "orbital make-up of the electronic states", "method": {"name": "r²SCAN, with Löwdin's projections of the states", "program": "our DFT code", "known_error": "In our tests on 61 crystals, our DFT code and VASP agreed within 0.05 eV on a centre and 1 point on a share nine times in ten, but another choice of orbitals often changes a share by 10 to 60% of itself, and typically moves a centre by 0.1 eV, or by 0.3 for an early metal's d and 0.7 for a metal's p."}, "notes": ["Our DFT code projects the states on free atoms' orbitals, made orthogonal by Löwdin's method, and our own script averages over energy, so counts and shares are approximate.", "A shell's centre is the mean energy of the middle 80% of its filled states, over all its element's atoms, and its marks are the means around their 10% and 90% points. Its count includes its share of the bonds, so a formally empty shell has one too.", "What a shell has below the lowest energy that is counted, as in the 2s bands of N, O and F, is left out, so its count can be short.", "Energies are from the valence-band top, and states are counted down to −12 eV, or −17 for Pb 6s. A shell may have gaps between its marks, so its centre is a mean and needn't be a level. Weight in a distant band can pull a mark far out, and the centre too.", "In reality the 5f states of U are much changed by spin–orbit coupling and by correlation, which are left out, so their figures are only a rough guide.", "The shares of the highest filled and the lowest empty state are means over any states that are degenerate with them. Those within 0.3 eV can differ, since a flatter band nearby can outweigh that state.", "The rest of the states lies in shells that aren't named, such as most elements' outer s, or in no orbital, as between the atoms. Most metals' empty p shells aren't projected on, so their neighbours' counts and shares take in part of that weight.", "The d shell of U is wide enough to take in part of the neighbours' states, so its weight in the filled states can be too high.", "These states are calculated without spin–orbit coupling, which would split Pb 6p.", "The remaining notes are on the crystal's structure and ground state.", "Where empty 5f levels set the gap, that in r²SCAN can be far narrower than a hybrid functional's, and we haven't tested it against measurement.", "With spin–orbit coupling a gap in r²SCAN is usually too narrow, so it needn't be nearer the real one than the gap without."], "caution": "The crystal's structure or ground state is in some doubt; see the notes after the results.", "values": {"filled_shells": {"Pb 6s": {"electrons_per_atom": 1.8, "centre_eV": -5.5, "lower_mark_eV": -7.3, "upper_mark_eV": -0.7}, "Pb 6p": {"electrons_per_atom": 0.9, "centre_eV": -3.04, "lower_mark_eV": -4.4, "upper_mark_eV": -1.2}, "U 6d": {"electrons_per_atom": 1.7, "centre_eV": -3.58, "lower_mark_eV": -6.0, "upper_mark_eV": -1.9}, "U 5f": {"electrons_per_atom": 2.4, "centre_eV": -2.02, "lower_mark_eV": -3.4, "upper_mark_eV": -0.7}, "O 2p": {"electrons_per_atom": 4.7, "centre_eV": -2.33, "lower_mark_eV": -4.4, "upper_mark_eV": -0.8}}, "shares_within_0.3_eV_of_the_valence_band_top_percent": {"O 2p": 66, "Pb 6s": 18, "U 5f": 8, "Pb 6p": 3, "U 6d": 1, "the rest": 5}, "shares_within_0.3_eV_of_the_conduction_band_bottom_percent": {"U 5f": 98, "Pb 6p": 1}, "shares_of_the_highest_filled_state_percent": {"O 2p": 68, "Pb 6s": 21, "U 5f": 4, "Pb 6p": 3, "U 6d": 1, "the rest": 4}, "shares_of_the_lowest_empty_state_percent": {"U 5f": 94, "Pb 6p": 3, "O 2p": 1, "Pb 6s": 1, "the rest": 1}}, "structure": {"cell": {"a": 11.594, "b": 5.912, "c": 8.445, "beta": 112.44}, "sites": [["Pb", "8f", 0.1727, 0.4909, 0.3303], ["U", "4a", 0, 0, 0], ["O", "4e", 0, 0.0611, 0.25], ["O", "8f", 0.1403, 0.2279, 0.0526], ["O", "8f", 0.1448, 0.2375, 0.5968]], "relaxed_in": "r²SCAN", "starting_structure": "a calculated one from the Alexandria database"}, "ground_state": {"method": "r²SCAN", "program": "our DFT code", "energy_above_hull_meV_per_atom": 17, "magnetic_order": "none"}, "notes_on_the_results": {"notes": ["The remaining notes are on the crystal's structure and ground state.", "The crystal's relaxation moved far from the starting structure.", "Started from a learned potential's guess instead, DFT relaxes the crystal into another form, with space group C2/c and 17.11 Å³ per atom, which is 5 meV per atom lower."]}, "run_times": {"this_property": ["Our DFT code, r²SCAN single point with density of states (16 atoms, 100 k-points, 847-point k-mesh for the density of states): 48 s on 16 vCPUs (Intel Xeon)."]}}